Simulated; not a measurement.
{"formula": "ZnAlBS4", "space_group": "I-4", "property": "Bader charges", "method": {"name": "r²SCAN, with Bader's analysis of the density", "program": "our DFT code", "known_error": "In our tests on over 100 crystals, our DFT code's and VASP's mean charges of an element differed by 0.01 e in the median, and by about 0.3 e at most, in perchlorates, where our DFT code's match a calculation with all the electrons."}, "notes": ["A Bader charge is not an oxidation state: in a salt it's usually smaller, and in an alloy it also counts how the atoms share the space.", "Our own script averages the atoms' charges, and gives any maximum of the density on a bond between two like atoms of a non-metal or metalloid to those atoms.", "The remaining notes are on the crystal's structure and ground state.", "The gap in r²SCAN is typically 20 to 30% too narrow, by our tests."], "structure": {"cell": {"a": 5.352, "c": 9.155}, "sites": [["Zn", "2a", 0, 0, 0], ["Al", "2b", 0, 0, 0.5], ["B", "2c", 0, 0.5, 0.25], ["S", "8g", 0.213, 0.2765, 0.36]], "relaxed_in": "r²SCAN", "starting_structure": "a calculated one, made by putting other elements into a structure from the Materials Project or the Crystallography Open Database and relaxing it with the learned potential PET-OMat"}, "values": {"mean_charges_e": {"Zn": 0.98, "Al": 2.34, "B": 1.66, "S": -1.24}, "mean_basin_volumes_Å3": {"Zn": 12.9, "Al": 5.3, "B": 3.7, "S": 27.3}}, "ground_state": {"method": "r²SCAN", "program": "our DFT code", "energy_above_hull_meV_per_atom": 28, "magnetic_order": "none"}, "run_times": {"this_property": ["Our DFT code, r²SCAN single point with Bader charges (7 atoms, 300 k-points): 18 s on 4 vCPUs (AMD EPYC)."]}}